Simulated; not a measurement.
{"formula": "Mg2Al2S5", "space_group": "P-3m1", "property": "point defect", "of": {"defect": "Be on Al's site"}, "method": {"name": "r²SCAN+rVV10 supercell at one k-point, searched from several starting structures in PBEsol, corrected for its size, and set against HSE06's band edges", "program": "VASP 6.6.1, with our DFT code for the band edges and the permittivity, and pydefect 0.10.1 for the correction", "known_error": "Twenty-four acceptors' levels were 0.26 eV from measured ones on average, and mostly too deep, and localised holes were up to 0.8 eV too deep; formation energies were 0.5 eV off for Schottky and Frenkel pairs, nearly all in halides, and a like calculation of neutral oxygen vacancies was 0.8 eV off."}, "notes": ["Charges from +1 to −1 were calculated, in a supercell of 63 atoms whose images lie 9.7 Å apart. There, at one mean-value k-point, away from Γ, VASP relaxed ten defect structures with PBEsol, and then, with r²SCAN+rVV10, the best at each charge that the defect held. A relaxation stops, often at its first step in the second functional, once it is predicted to gain under 4 meV more in the first or 8 meV in the second, and that gain is counted. One that runs out of steps may have up to 50 meV left. The size correction (after Kumagai and Oba) uses a static permittivity of 6.6 to 9.6 by axis.", "The remaining notes are on the crystal's structure and ground state.", "The gap in r²SCAN+rVV10 is typically 20 to 30% too narrow, by our tests."], "caution": "Some of these results are doubtful; see the notes after them.", "structure": {"cell": {"a": 3.683, "c": 15.205}, "sites": [["Mg", "2d", "1/3", "2/3", 0.0992], ["Al", "2d", "1/3", "2/3", 0.6692], ["S", "1a", 0, 0, 0], ["S", "2d", "1/3", "2/3", 0.3934], ["S", "2d", "1/3", "2/3", 0.811]], "relaxed_in": "r²SCAN+rVV10", "starting_structure": "a calculated one, made by putting other elements into a structure from the Materials Project or the Crystallography Open Database and relaxing it with the learned potential PET-OMat"}, "values": {"host_band_gap_eV": 2.94, "stable_charges": [0, -1], "further_charges_may_be_stable": true, "transition_levels": [{"charges": "0/-1", "above_valence_band_eV": 0.74, "below_conduction_band_eV": 2.19, "kind": "hole localised at the defect"}], "formation_energy_with_fermi_level_at_valence_band_top_eV": {"+1": 1.06, "0": 0.54, "-1": 1.29}, "formation_energy_with_fermi_level_in_mid_gap_eV": -0.18, "growth_for_these_energies": {"favours_the_defect": "most", "chemical_potentials_from_elements_at_0_K_eV": {"Be": -2.46, "Al": -3.22}, "in_equilibrium_with": ["the phases into which the crystal would decompose, in its place", "solid MgAl₂S₄ from the Materials Project", "solid BeS from the Materials Project", "solid MgS₂ (structure by analogy)"]}, "unpaired_electrons": {"0": 1, "-1": 0}, "capture_of_a_carrier": {"charge_before": 0, "captures": "electron", "zero_phonon_line_eV": 2.19, "relaxation_energy_eV": 0.63, "mean_phonon_energy_meV": 43, "huang_rhys_factor": 14.5, "classical_barrier_to_nonradiative_capture_eV": 0.97, "emission_peak_if_radiative_eV": 1.56, "emission_width_at_300_K_eV": 0.47}}, "ground_state": {"method": "r²SCAN+rVV10", "program": "our DFT code", "energy_above_hull_meV_per_atom": 29, "magnetic_order": "none"}, "notes_on_the_results": {"notes": ["Aligned by the mean electrostatic potential, HSE06's valence-band top lies 0.41 eV below r²SCAN+rVV10's, and its conduction-band bottom 0.09 eV above r²SCAN+rVV10's, whose gap is 2.44 eV with the supercell's settings. Unless it is said below, a deep level stays put while those edges move, so its depth changes by that edge's shift.", "At the level (0/−1) the hole is localised on a single S (one with 1 Be and 3 Mg neighbours). Its energy is taken from the orbital that it empties, in the distorted cell with that orbital filled, since r²SCAN would spread it out, and moves with the valence-band top from r²SCAN to HSE06. It isn't known whether the defect can turn positive, since no starting structure put a second hole into the first one's distortion.", "At a charge of −1, it has 4 S at 2.00 to 2.24 Å, where Al had 4 S at 2.16 to 2.33 Å. At a charge of 0 the defect has the localised hole. 52% of its orbital is on one S, with 22% in all on two more S nearby. The first S's bond to Be, of 2.00 Å, lengthens by 0.06 Å, and its 3 bonds to Mg, of 2.49 Å, lengthen by between 0.08 and 0.19 Å.", "At a charge of +1 it or the atoms near it can rearrange, but the best such structure that was found misses being stable by 0.51 eV where it comes nearest: it has 3 S at 1.99 to 2.08 Å, where Al had 4 S at 2.16 to 2.33 Å (of which 1 S is now 2.55 Å away), and lies 0.7 Å off the site, and one S atom has moved 1.2 Å towards the defect's site, and two S have formed a bond of 2.10 Å.", "These energies put the crystal 29 meV per atom above its competing phases of other formulas, which is within the functional's error, so it is taken as level with them, which narrows the chemical potentials' range or fixes them.", "At a charge of 0 the defect can capture an electron from the conduction-band bottom, which frees 2.19 eV. The atoms then move, by 1.9 amu^½ Å in mass-weighted distance, and give 0.63 eV to phonons, so the emission peaks at 1.56 eV. Of that relaxation, 0.23 eV is the correction for the cell's size, mostly for the ions' polarisation beyond it. The motion and its forces are only those within the cell. By the forces that set off that motion, the phonons' mean energy is 43 meV, and so the Huang–Rhys factor is 14. That makes the band 0.39 eV wide at half its height in the cold, and 0.47 eV at 300 K. The two states' parabolas cross 0.97 eV up, which is the classical barrier to capture without light. Any error in HSE06's gap passes into these energies. Stiff modes rule the phonons' mean energy, so the Huang–Rhys factor is a lower bound. In our tests in GaN, this method's emission peaks were 0.15 to 0.9 eV too low.", "With the Fermi level less than 1.65 eV below the conduction-band bottom its energy is below zero, so it would form until it had pushed the Fermi level back.", "Only the nearest neighbours are listed, so longer bonds may be left out. HSE06 often makes so wide a gap too narrow, by a few tenths of an eV or, in the widest, by over 2 eV, so levels may lie further from one edge or both than is given, and one just inside the true gap may be missed. The edges' error also passes into the formation energies of charged states, and of those with a shallow or localised carrier."]}, "run_times": {"this_property": ["Our DFT code, r²SCAN single point, 2 runs (9 atoms): 6 s (300 k-points) and 8 s (72 k-points) on 4 vCPUs (AMD EPYC).", "Our DFT code, r²SCAN single point with band energies, 2 runs (9 atoms, 72 k-points): 7 s (bands at 26 k-points) and 11 s (bands at 74 k-points) on 4 vCPUs (AMD EPYC).", "Our DFT code, HSE06 single point with band energies (9 atoms, 72 k-points, bands at 1 k-point): 22 s on 16 vCPUs (AMD EPYC).", "Our DFT code, r²SCAN single point with band energies (9 atoms, 144 k-points, bands at 4 k-points): 6 s on 4 vCPUs (Intel Xeon 6975P-C).", "Our DFT code, r²SCAN DFPT Γ-point phonons, permittivity and Born charges with their ground state (9 atoms, 144 k-points, further k-points of its own for the field's response): 74 s on 4 vCPUs (Intel Xeon 6975P-C).", "pydefect, finite-size charge corrections, 14 runs: 2 to 4 s each on 4 vCPUs (AMD EPYC), summing to 34 s.", "Its runs, timed or not, include those on the perfect crystal, and any on an element, but not those behind its hull of competing phases."]}}